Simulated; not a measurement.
{"formula": "YbMnGe", "space_group": "Pnma", "property": "electric field gradients and quadrupole couplings", "method": {"name": "r²SCAN", "program": "dft", "known_error": "In our tests on 74 crystals, none a known magnet or with a U, 83 quadrupole couplings lay typically 10% from the measured ones, but small ones can be far off, and in four salts with nearly degenerate d orbitals Fe's Mössbauer splittings were mostly 1.6 to 3 times too large."}, "notes": ["The gradients are for atoms at rest. Vzz is the tensor's principal value of largest size. A coupling is the size of eQVzz/h, for the isotope's tabulated quadrupole moment Q (Stone, IAEA, INDC(NDS)-0833, 2021).", "Spin–orbit coupling is left out, which can move the gradients at and beside Yb. In our tests it moved some heavy elements' by next to nothing, and Bi's in Bi₂Se₃ by over half.", "The gradients are those of the magnetic state, whose order, uneven filling of the orbitals or slight distortion can give a site a gradient or an asymmetry that the structure's symmetry forbids. Where it makes a site's atoms differ, the largest is given. An NQR line leaves out the hyperfine field of that order, which would split it.", "The remaining notes are on the crystal's structure and ground state.", "r²SCAN binds trivalent Yb too weakly, by about 0.6 eV for each Yb atom beyond its usual error, and divalent YbCl₂ by 0.4, in our tests against measurement. It also puts Yb's filled 4f levels too high, which narrows the gap of a compound of divalent Yb or closes it.", "r²SCAN can give a metal moments that are too large, or that the real one lacks, and can choose the wrong order.", "r²SCAN's large moments on Mn made several metals' volumes over 5% too large in our tests."], "caution": "Some of these results are doubtful; see the notes after them.", "values": {"sites": {"Yb": {"Vzz_1e21_V_per_m2": null}, "Mn": {"Vzz_1e21_V_per_m2": 1.67, "asymmetry": 0.69, "Vzz_axis": "at 72° to its shortest bond (to Ge)", "isotope": "55Mn", "quadrupole_coupling_size_MHz": 13.3, "highest_NQR_line_MHz": 3.72}, "Ge": {"Vzz_1e21_V_per_m2": 4.05, "asymmetry": 0.23, "isotope": "73Ge", "quadrupole_coupling_size_MHz": 19.2, "highest_NQR_line_MHz": 3.18}}}, "structure": {"cell": {"a": 7.136, "b": 4.249, "c": 7.926}, "sites": [["Yb", "4c", 0.0167, 0.25, 0.1854], ["Mn", "4c", 0.14, 0.25, 0.5632], ["Ge", "4c", 0.2755, 0.25, 0.8871]], "relaxed_in": "r²SCAN", "starting_structure": "a measured one from the Crystallography Open Database"}, "ground_state": {"method": "r²SCAN", "program": "dft", "energy_above_hull_meV_per_atom": 0, "magnetic_order": "antiferromagnetic"}, "notes_on_the_results": {"notes": ["In 10²¹ V/m², Vzz comes out as +4.91 (asymmetry 0.48) at Yb. That isn't given as a value, since the f shell may be partly filled, and this calculation can't be relied on for which of its orbitals are filled.", "By Löwdin's projections, Mn's d orbitals hold 5.49 electrons, and dxy + dx²−y² − (dxz + dyz)/2 − dz² is +0.05, with z along the axis of Vzz. These counts move charge from anions to cations, so they compare only between sites with like neighbours, and to about 0.03 electron. A positive imbalance makes Vzz more positive, but uneven p orbitals, which aren't counted, often outweigh it.", "At Ge, a coarser mesh of k-points may change the gradient by up to a quarter, or by 0.04 × 10²¹ V/m² where it is small.", "The remaining notes are on the crystal's structure and ground state.", "Spin–orbit coupling takes the ground state's density of states at the Fermi level from 0.61 to 2.59 per eV per atom. So large a change may come from a sharp peak, and is then unreliable."]}, "run_times": {"this_property": ["r²SCAN single point with electric field gradients, 2 runs (12 atoms, spin-polarised): 7.4 min (792 k-points) and 12 min (400 k-points) on 16 vCPUs (AMD EPYC).", "r²SCAN single point (12 atoms, 400 k-points, spin-polarised): 12 min on 16 vCPUs (AMD EPYC).", "Together these used 8.4 vCPU-hours."]}}